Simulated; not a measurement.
{"formula": "InCl", "space_group": "P2_13", "property": "the band gap in LAK, TASK, mTASK or HLE17, semilocal stand-ins for a hybrid", "method": {"name": "a meta-GGA made for gaps, starting from the crystal as relaxed in r²SCAN+rVV10", "program": "VASP 6.6.1", "settings": {"functional": "TASK"}, "run_in": "TASK", "in_general": "Each meta-GGA is self-consistent on the ground state's structure and magnetic order, without spin–orbit coupling. Against measured gaps, our mean signed errors for s–p semiconductors and for insulators over 4.5 eV were: TASK +0.1 and −0.5 eV, mTASK +0.4 and +0.5, LAK −0.2 and −2.4, HLE17 −0.3 and −1.7, and r²SCAN −0.6 and −2.5. All were low for oxides with empty d shells, and TASK averaged −0.7 in oxides and fluorides. VASP gives the levels, and our own scripts find the band edges. Any check in GPAW calls Libxc through a wrapper of our own for LAK and HLE17, and makes some of its PAW files afresh."}, "structure": {"cell": {"a": 12.148}, "sites": [["In", "4a", 0.0337, 0.0337, 0.0337], ["In", "4a", 0.4642, 0.4642, 0.4642], ["In", "12b", 0.0318, 0.7488, 0.7832], ["In", "12b", 0.0287, 0.7517, 0.285], ["Cl", "4a", 0.2068, 0.2068, 0.2068], ["Cl", "4a", 0.8025, 0.8025, 0.8025], ["Cl", "12b", -0.0055, 0.3041, 0.9433], ["Cl", "12b", 0.0156, 0.3054, 0.4393]], "relaxed_in": "r²SCAN+rVV10", "starting_structure": "a measured one from the Crystallography Open Database"}, "values": {"band_gap_in_TASK_in_eV": 3.14, "excess_of_the_least_direct_gap_over_the_band_gap_in_TASK_in_eV": 0}, "notes_on_the_results": {"notes": ["Band gap in TASK, by VASP, on the structure that r²SCAN+rVV10 gave: 3.14 eV, direct, at a point near k = (0.25, 0, 0.14). Here k is in the reciprocal axes of the conventional cell.", "Band gap in r²SCAN+rVV10 itself, by our DFT code in the ground state: 2.24 eV, indirect, from a point near k = (0.25, 0.19, 0) to a point near k = (0.28, 0, 0.06)."]}, "run_times": {"this_calculation": ["VASP, TASK ground state and band-edge search (64 atoms, 2×2×2 k-mesh): 5.4 h on 16 vCPUs (AMD EPYC)."]}}